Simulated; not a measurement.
{"formula": "TiGeO4", "space_group": "Cmmm", "property": "surface energy and band edges", "of": {"face": "(1 0 0)", "termination": "O, with TiGeO2 at 1.28 Å beneath it as cut"}, "method": {"name": "r²SCAN on a slab, with HSE06 for the band edges that are marked so", "program": "dft", "known_error": "In our tests on ten faces, ionisation energies were on average 0.4 eV off in HSE06 and 0.8 in r²SCAN, and up to 1.1 and 1.7 too low (MgO), and seven faces' affinities 0.3 and 0.4 eV off on average, and up to 0.9 and 1.2; the surface energy is untested."}, "notes": ["The cut breaks 10.8 Ge–O (1.91 Å) bonds per nm², for the two new faces together.", "The slab is bare and stoichiometric. A learned potential (PET-OMat) chose its cut and starting positions, from which r²SCAN relaxed it, with its middle held. A reconstruction may have been missed.", "The remaining notes are on the crystal's structure and ground state.", "The gap in r²SCAN is typically 20 to 30% too narrow, by our tests."], "structure": {"cell": {"a": 6.384, "b": 6.42, "c": 2.894}, "sites": [["Ti", "2a", 0, 0, 0], ["Ge", "2c", 0.5, 0, 0.5], ["O", "4h", 0.2002, 0, 0.5], ["O", "4i", 0, 0.3098, 0]], "relaxed_in": "r²SCAN", "starting_structure": "a calculated one, made by putting other elements into a structure from the Materials Project or the Crystallography Open Database and relaxing it with the learned potential PET-OMat", "slab": {"atoms": 42, "thickness_A": 22.3, "surface_cell": {"a": 2.89, "b": 6.42, "gamma": 90.0}}}, "values": {"surface_energy_J_per_m2": 0.79, "ionisation_energy_eV": 7.79, "electron_affinity_eV": 6.08, "ionisation_energy_hse06_eV": 8.63, "electron_affinity_hse06_eV": 5.73, "gap_at_face_eV": 1.71, "tensile_surface_stress_averaged_over_directions_N_per_m": 1.1, "outer_atoms_move_out_from_slab_middle_A": {"O": -0.01}}, "ground_state": {"method": "r²SCAN", "program": "dft", "energy_above_hull_meV_per_atom": 15, "magnetic_order": "none"}, "run_times": {"this_property": ["The learned potential PET-OMat, first guess at the structure, which DFT may not use (6 atoms): 8 s on 4 vCPUs (Intel Xeon).", "The learned potential PET-OMat, screening and relaxations of candidate slabs, 3 runs (at most 128 atoms): from 34 s (1 face) to 4.5 min (13 faces) on 16 vCPUs (Intel Xeon), summing to 5.8 min.", "r²SCAN relaxation in a fixed cell, 2 runs (cell with vacuum, 6 steps): 18 s (30 atoms, 18 k-points) and 19 s (18 atoms, 24 k-points) on 4 vCPUs (AMD EPYC 9R45).", "r²SCAN single point, 5 runs: from 3 s (6 atoms, 210 k-points) to 16 s (30 atoms, 28 k-points, cell with vacuum) on 4 vCPUs, summing to 48 s.", "r²SCAN relaxation in a fixed cell, 4 runs (cell with vacuum): from 10 s (30 atoms, 18 k-points, 6 steps) to 22 s (42 atoms, 18 k-points, 7 steps) on 16 vCPUs (Intel Xeon), summing to 71 s.", "r²SCAN single point, 2 runs (42 atoms, 28 k-points, cell with vacuum): 18 to 19 s each on 16 vCPUs (Intel Xeon).", "r²SCAN single point, 6 runs (cell with vacuum): from 9 s (18 atoms, 15 k-points) to 55 s (30 atoms, 35 k-points) on 4 vCPUs (Intel Xeon), summing to 3.1 min.", "r²SCAN single point with band energies, 3 runs (cell with vacuum): from 24 s to 34 s (both of those: 42 atoms, 28 k-points, bands at 34 k-points) on 16 vCPUs (Intel Xeon), summing to 85 s.", "r²SCAN single point with band energies, 2 runs (6 atoms, bands at 1 k-point): 6 s (200 k-points) and 6 s (128 k-points) on 4 vCPUs (Intel Xeon).", "HSE06 single point with band energies (6 atoms, 200 k-points, bands at 1 k-point): 9 s on 16 vCPUs (AMD EPYC).", "HSE06 single point, 3 runs (cell with vacuum): from 20 s (18 atoms, 15 k-points) to 31 s (30 atoms, 10 k-points) on 16 vCPUs (Intel Xeon), summing to 72 s.", "Together these used 3.1 vCPU-hours.", "These runs were for 3 cuts of its faces together."]}}